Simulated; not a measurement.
{"formula": "C3H3InO6", "space_group": "P6_3", "property": "point defect", "of": {"defect": "H vacancy", "site": ["H", "6c", 0.2039, 0.6971, 0.788]}, "method": {"name": "HSE06 supercell at one k-point, with the atoms held where r²SCAN+rVV10 left them after a search in PBEsol, and corrected for its size", "program": "VASP 6.6.1, with our DFT code for the band gap and the permittivities, and pydefect 0.10.1 for the correction"}, "notes": ["Only the nearest neighbours are listed, so longer bonds may be left out.", "The remaining notes are on the crystal's structure and ground state.", "The gap in r²SCAN+rVV10 is typically 20 to 30% too narrow, by our tests."], "caution": "Some of these results are doubtful; see the notes after them.", "values": {"host_band_gap_eV": 6.8, "stable_charges": [1, -1], "transition_levels": [{"charges": "+1/-1", "above_valence_band_eV": 3.94, "below_conduction_band_eV": 2.86}]}, "structure": {"cell": {"a": 12.521, "c": 6.734}, "sites": [["In", "6c", 0.0199, 0.3458, 0], ["H", "6c", -0.0148, 0.1419, 0.6744], ["H", "6c", 0.2039, 0.6971, 0.788], ["H", "6c", 0.2197, 0.5382, 0.268], ["C", "6c", 0.0802, 0.2182, 0.6601], ["C", "6c", 0.1251, 0.6066, 0.8239], ["C", "6c", 0.2243, 0.7639, 0.2827], ["O", "6c", 0.0196, 0.5775, 0.7601], ["O", "6c", 0.0477, 0.8485, 0.5531], ["O", "6c", 0.1124, 0.3187, 0.7478], ["O", "6c", 0.1469, 0.5374, 0.9313], ["O", "6c", 0.1555, 0.6815, 0.4043], ["O", "6c", 0.1736, 0.3647, 0.1812]], "relaxed_in": "r²SCAN+rVV10", "starting_structure": "a measured one from the Crystallography Open Database"}, "ground_state": {"method": "r²SCAN+rVV10", "program": "our DFT code", "energy_above_hull_meV_per_atom": 130, "magnetic_order": "none"}, "notes_on_the_results": {"notes": ["Charges from +1 to −1 were calculated, in a supercell of 156 atoms whose images lie 12.5 Å apart. There, at one mean-value k-point, away from Γ, VASP relaxed ten defect structures with PBEsol, and then, with r²SCAN+rVV10, the best at each charge that the defect held. A relaxation stops, often at its first step in the second functional, once it is predicted to gain under 4 meV more in the first or 8 meV in the second, and that gain is counted. One that runs out of steps may have up to 50 meV left. The size correction (after Kumagai and Oba) uses a static permittivity of 4.6 to 5.0 by axis. Of three sites it is on the one that is lowest at a charge of −1, by 0.72 and 0.89 eV in PBEsol. Its other charges were started only there, and on another site its levels may differ.", "VASP then ran HSE06 on three of the defect's structures and on the perfect cell, with the atoms held. Those are the states that were stable in r²SCAN or might become so, and the hybrid hasn't tested any other charge. The valence-band top is the perfect cell's highest level, moved by r²SCAN's step from its k-point to the true top, and the gap of 6.8 eV is HSE06's by our DFT code.", "As the Fermi level rises through the gap, the defect's charge goes from +1 to −1. (+1/−1) lies 3.94 eV above the valence-band top and 2.86 eV below the conduction-band bottom. It takes more than one electron at once (negative U), and there the charge 0 lies 0.55 eV higher.", "Counting from the valence-band top, the study from r²SCAN+rVV10's energies, in the same gap, has (+1/−1) at 3.85 eV.", "At a charge of −1, one O atom nearby moves 1.6 Å away from the site, and then has 1 C at 1.29 Å, while one other O atom moves 0.8 Å away from the site. At a charge of +1, one H atom nearby moves 1.0 Å towards the site, and then has 1 C at 1.10 Å.", "At a charge of +1, HSE06 leaves a force of 1.2 eV/Å, net of any in the perfect cell, on an atom, so that state might gain up to some tenths of an eV by relaxing.", "HSE06 often makes so wide a gap too narrow, by a few tenths of an eV or, in the widest, by over 2 eV, so levels may lie further from one edge or both than is given, and one just inside the true gap may be missed."], "on_the_method": {"known_error": "This sort of defect wasn't checked systematically, but donors' levels deeper than 0.1 eV were 0.3 eV from measured ones on average, and anion vacancies' 0.5 eV."}}, "run_times": {"this_property": ["Our DFT code, r²SCAN single point, 2 runs (78 atoms): 17 s (16 k-points) and 25 s (54 k-points) on 16 vCPUs.", "Our DFT code, r²SCAN single point with band energies, 3 runs (78 atoms): from 13 s (16 k-points, bands at 3 k-points) to 29 s (16 k-points, bands at 28 k-points) on 16 vCPUs (AMD EPYC), summing to 61 s.", "Our DFT code, HSE06 single point (78 atoms, 12 k-points): 3.9 min on 32 vCPUs (Intel Xeon).", "Our DFT code, r²SCAN DFPT Γ-point phonons, permittivity and Born charges with their ground state (78 atoms, 16 k-points, further k-points of its own for the field's response): 7.1 min on 16 vCPUs (AMD EPYC).", "pydefect, finite-size charge corrections, 14 runs: 2 to 4 s each on 4 vCPUs, summing to 37 s.", "Its runs, timed or not, include those on the perfect crystal, and the semilocal search for the defect's structures."]}}